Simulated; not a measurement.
{"formula": "YMn2Si2", "space_group": "I4/mmm", "property": "surface energy and work function", "of": {"face": "(1 0 1)", "terminations": ["Y, with Mn at 0.91 Å beneath it as cut", "Mn, with Si at 0.48 Å beneath it as cut"]}, "method": {"name": "r²SCAN on a slab", "program": "dft", "known_error": "In our r²SCAN tests on four faces of Fe and Ni, work functions were 0.25 to 1.0 eV too low, and Fe's mean surface energy matched measurement; other magnets' are untested."}, "notes": ["The slab was started in the crystal's magnetic order, and no other was tried at the face.", "The surface stress is rough: in our test on one face of a metal, it went from 0.8 to 1.9 N/m with the mesh and the thickness.", "The moments are sizes, for each element's outermost atoms, however deep those lie. Each is within a sphere whose radius is about 0.4 of its atom's shortest bond, so a change in that bond at the face changes the value by that alone.", "The cut breaks 18.4 Y–Mn (3.26 Å), 18.4 Y–Si (3.01 Å), 9.2 Mn–Mn (2.75 Å) and 9.2 Mn–Si (2.38 Å) bonds per nm², for the two new faces together.", "The slab's two sides differ, so its energy and stress are their means, and any pair of numbers is in the order of the terminations.", "The slab is bare and stoichiometric. A learned potential (PET-OMat) chose its cut and starting positions, from which r²SCAN relaxed it, with its middle held. A reconstruction may have been missed, and no other thickness was tried.", "The remaining notes are on the crystal's structure and ground state.", "r²SCAN can give a metal moments that are too large, or that the real one lacks, and can choose the wrong order."], "values": {"mean_surface_energy_J_per_m2": 1.92, "work_function_eV": [2.96, 4.09], "mean_tensile_surface_stress_averaged_over_directions_N_per_m": -0.6, "outer_atoms_move_out_from_slab_middle_A": [{"Y": -0.16}, {"Mn": -0.07}], "moment_within_spheres_of_topmost_atoms_μB": [{"Mn": 3.21}, {"Mn": 3.5}], "their_moment_within_spheres_in_the_crystal_μB": [{"Mn": 2.37}, {"Mn": 2.37}]}, "structure": {"cell": {"a": 3.882, "c": 10.486}, "sites": [["Y", "2a", 0, 0, 0], ["Mn", "4d", 0, 0.5, 0.25], ["Si", "4e", 0, 0, 0.3821]], "relaxed_in": "r²SCAN", "starting_structure": "a calculated one from the Materials Project", "slab": {"atoms": 30, "thickness_A": 10.9, "surface_cell": {"a": 3.88, "b": 11.18, "gamma": 90.0}}}, "ground_state": {"method": "r²SCAN", "program": "dft", "energy_above_hull_meV_per_atom": 0, "magnetic_order": "antiferromagnetic"}, "notes_on_the_results": {"notes": ["Another cut of this face gives 1.92 J/m²."]}, "run_times": {"this_property": ["The learned potential PET-OMat, first guess at the structure, which DFT may not use (10 atoms): 14 s on 4 vCPUs (AMD EPYC).", "The learned potential PET-OMat, screening and relaxations of candidate slabs, 3 runs (at most 96 atoms): from 40 s (1 face) to 1.8 min (13 faces) on 16 vCPUs, summing to 3.8 min.", "r²SCAN relaxation in a fixed cell, 2 runs (spin-polarised, cell with vacuum, 5 steps): 67 s (10 atoms, 100 k-points) and 3.3 min (20 atoms, 50 k-points) on 4 vCPUs (Intel Xeon 6975P-C).", "r²SCAN relaxation in a fixed cell, 3 runs (spin-polarised, cell with vacuum): from 2.1 min to 2.9 min (both of those: 30 atoms, 40 k-points, 5 steps) on 16 vCPUs (Intel Xeon), summing to 7.4 min.", "r²SCAN single point, 6 runs (spin-polarised): from 36 s (10 atoms, 1,372 k-points) to 5.3 min (20 atoms, 98 k-points, cell with vacuum) on 4 vCPUs, summing to 18 min.", "r²SCAN single point, 3 runs (spin-polarised, cell with vacuum): from 82 s to 3.6 min (both of those: 30 atoms, 70 k-points) on 16 vCPUs (Intel Xeon), summing to 7.5 min.", "Together these used 6.5 vCPU-hours.", "These runs were for 5 cuts of its faces together."]}}